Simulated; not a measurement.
{"formula": "NbSe2", "space_group": "P6_3/mmc", "property": "one free layer's structure and bands, and the energy to peel it off the crystal", "method": {"name": "r²SCAN+rVV10, with HSE06 for the gap that is marked so", "program": "dft", "known_error": "Layers with moments or a Hubbard U are all but untested against measurement, and in our tests of r²SCAN+rVV10 on others its exfoliation energies lay within the wide scatter of measurements for three crystals and 35% under the one measurement for a fourth, the gaps of 11 monolayers were on average a fifth narrower than tunnelling spectra give on a substrate (which itself narrows them), and the ionisation energies of three dichalcogenides were within 0.15 eV of the usual values on a substrate, so that with the narrow gaps their affinities came out 0.4 to 0.6 eV too large, while wide-gap BN's ionisation energy was 1.5 eV too small. Those tests were all without HSE06."}, "notes": ["The layer's values leave out spin–orbit coupling.", "The free layer keeps the order of spins that it has within the crystal, and no other was tried.", "The shortest contact between the crystal's layers is Se–Se.", "The layer was relaxed with about 14 Å of vacuum between its images, keeping its symmetry, and wasn't tested for distortions or unstable vibrations. Its cell is converged to about 0.3% by its stress, with any steps made between relaxations in fixed cells.", "The space group and the ground state are the bulk crystal's, as are the sizes of the errors in the later notes, though their warnings about the method hold for the layer too.", "The remaining notes are on the crystal's structure and ground state.", "r²SCAN+rVV10 can give a metal moments that are too large, or that the real one lacks, and can choose the wrong order."], "caution": "Some of these results are doubtful; see the notes after them.", "structure": {"free_layer": {"layer_group_in_its_standard_setting": "p-6m2", "cell": {"a": 3.476, "b": 3.476, "gamma": 120.0}, "columns": ["element", "x", "y", "height_Å", "moment_within_its_sphere_μB"], "atoms": [["Nb", 0.6667, 0.3333, 0.0, 0.61], ["Se", 0.0, 0.0, -1.672, 0.0], ["Se", 0.0, 0.0, 1.672, 0.0]], "relaxed_in": "r²SCAN+rVV10"}, "bulk_crystal": {"cell": {"a": 3.476, "c": 12.816}, "sites": [["Nb", "2b", 0, 1, 0.25], ["Se", "4f", "-1/3", "1/3", 0.1201]], "relaxed_in": "r²SCAN+rVV10", "starting_structure": "a calculated one from the Alexandria database"}}, "values": {"exfoliation_energy_meV_per_Å2": 22.6, "exfoliation_energy_meV_per_atom": 79, "layer_band_gap_eV": 0.08, "layer_gap_is_direct": false, "layer_least_direct_gap_within_one_spin_eV": 1.25, "layer_valence_top_at": "Γ", "layer_conduction_bottom_at": "a point 0.7 of the way from Γ to M", "layer_band_gap_hse06_eV": 0.5, "layer_ionisation_energy_eV": 5.6, "layer_electron_affinity_eV": 5.52, "layer_magnetic_order": "ferromagnetic", "layer_net_moment_μB_per_formula_unit": 1.0, "layer_thickness_between_outermost_nuclei_Å": 3.34, "layer_strain_when_freed_percent": 0.0, "layer_spacing_in_the_crystal_Å": 6.41, "shortest_contact_between_layers_Å": 3.67}, "ground_state": {"method": "r²SCAN+rVV10", "program": "dft", "energy_above_hull_meV_per_atom": 0, "magnetic_order": "ferromagnetic", "kind_of_order_is_decided_in_this_method": false}, "notes_on_the_results": {"notes": ["The edges of the layer's gap belong to opposite spins.", "Where the edges lie is less sure than the gap, since other valleys may come close.", "In HSE06, by the DFT code, at the same positions and without spin–orbit coupling, the layer's gap is 0.50 eV. The crystal's gap in HSE06 is zero.", "r²SCAN can give a metal moments that the real one lacks, so the layer's may be false, and so may the gap that it has with them.", "The remaining notes are on the crystal's structure and ground state.", "The magnetic order is undecided, since the lowest states are too close to rank with confidence."]}, "run_times": {"this_property": ["r²SCAN+rVV10 single point, 7 runs (spin-polarised): from 24 s (12 atoms, 80 k-points, cell with vacuum) to 3.5 min (24 atoms, 480 k-points) on 16 vCPUs (AMD EPYC), summing to 16 min.", "r²SCAN+rVV10 single point (3 atoms, 256 k-points, spin-polarised, cell with vacuum): 18 s on 4 vCPUs (AMD EPYC).", "r²SCAN+rVV10 relaxation in a fixed cell, 3 runs (12 atoms, 80 k-points, spin-polarised, cell with vacuum, 4 steps): 34 to 55 s each on 16 vCPUs (AMD EPYC), summing to 2.1 min.", "r²SCAN+rVV10 single point with band energies (3 atoms, 256 k-points, bands at 138 k-points, spin-polarised, cell with vacuum): 15 s on 16 vCPUs (AMD EPYC).", "r²SCAN+rVV10 single point with band energies (3 atoms, 256 k-points, bands at 56 k-points, spin-polarised, cell with vacuum): 27 s on 4 vCPUs (AMD EPYC).", "HSE06 single point with band energies, 3 runs (spin-polarised): from 35 s (3 atoms, 72 k-points, bands at 3 k-points, cell with vacuum) to 63 s (6 atoms, 128 k-points, bands at 5 k-points) on 16 vCPUs (AMD EPYC), summing to 2.5 min.", "PBEsol+U single point, 5 runs (spin-polarised): from 6 s (3 atoms, 25 k-points, cell with vacuum) to 9 s (6 atoms, 30 k-points) on 4 vCPUs (AMD EPYC), summing to 36 s.", "HSE06 single point (3 atoms, 72 k-points, spin-polarised, cell with vacuum): 17 s on 16 vCPUs (AMD EPYC).", "PBEsol+U search for the lowest filling of the orbitals (6 atoms, 30 k-points, spin-polarised, light settings): 28 s on 4 vCPUs (AMD EPYC).", "Together these used 5.7 vCPU-hours."]}}